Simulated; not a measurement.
{"material": "amorphous Ta₁O₂.₁₄N₀.₂₄ on Ga₂AsSb", "family": "amorphous insulators on silicon, germanium and other cubic channels", "design": {"channel": "Ga2AsSb", "host": "Ta", "guest": null, "share": 0.3, "nitrogen": 0.1}, "what": "one periodic stack of amorphous Ta₁O₂.₁₄N₀.₂₄ and Ga₂AsSb(001), with two interfaces", "formula": "Ga48Ta41As20N11O98Sb20", "method": "A stack is periodic, with two abrupt interfaces on Ga₂AsSb(001), and has no native oxide, interlayer, hydrogen or fixed charge. Both of the channel's faces end in Ga. The insulator has just enough extra anions to take the electrons of the faces' cut bonds. The channel is an unstrained, ordered cell of eight atoms, and not a random alloy. The insulator was melted and quenched between the faces by the learned potential PET-MAD, with every mass set to 25 u, under restraints that keep the channel whole, its back bonds free of anions, the anions apart and the film unpolarised. Then r²SCAN relaxed it for up to about eight steps at one k-point, with the channel's inner planes held, and lined up the two sides by the potentials at their atoms. The insulator's edges are medians over 6 cells of the glass alone, which PET-MAD quenched and r²SCAN relaxed. They are from PBE0 with 1/ε∞ of exact exchange, in one snapshot of PET-MAD's zero-point and 300 K vibrations. The channel's edges are HSE06's at r²SCAN's lattice, with the valence edge raised as spin–orbit coupling raises r²SCAN's. The code is our DFT code, but for the channel's lattice and spin–orbit shift and the glass's ε∞, which are VASP's.", "check_against_measurements": {"summary": "This method failed its check, against internal photoemission from one group on 12 channels and photoemission from seven groups on silicon. Between channels, a change in the insulator's conduction edge over the channel's valence edge was 0.68 eV off (root mean square), where 0.5 was allowed and predicting no change gives 0.70. A change of insulator was 0.69 eV off for electrons, against 0.64, and 0.87 for holes, against 0.92. Without silica, both were about twice as far off as predicting no change. Against internal photoemission, the conduction edges of insulators other than silica lay 0.5 eV too low on silicon, on average, and 0.5 eV too high on germanium. Barriers for holes were 0.7 eV too high on average, and Al₂O₃'s and HfO₂'s on silicon 0.9 to 2.3 eV too high. Nine of the alloy channels weren't compared, SiGe among them. The channel's gap, which the barrier for electrons subtracts, is unchecked, as are the density, the permittivity and the bonds.", "properties": {}}, "caveats": ["The potential feels no long-range field, and it sets where the ions near the interface end up, and so the interface's dipole. Melting eight pairs again in r²SCAN moved their mean barriers by up to 0.7 eV, and the standard errors leave that out.", "A stack has a gap if r²SCAN gives it over 0.3 eV at its one k-point. The others are averaged in, and the mean is unsound if they are the majority.", "By our own rule, a cell is partly crystallised if its cations' strongest Bragg peak is over half a perfect crystal's. Glassy ones have 0.15 to 0.4 of it, and some lie between.", "The hybrid's gaps of these glasses can miss those of real films by about 2 eV either way. Silica's is 9.9 eV against a measured 8.9 (Afanas'ev and Stesmans, 2000)."], "this_stack": {"electron_barrier_ev": 1.79, "hole_barrier_ev": 2.588, "r2scan_gap_at_one_k_point_ev": 1.329}, "mean_of_all_stacks": {"electron_barrier_ev": 1.394, "hole_barrier_ev": 2.983, "percent_with_a_gap": 100.0}, "partly_crystallised": false, "strongest_bragg_peak_of_the_cations": 0.211, "mean_atom_of_the_channel_faces": {"bonds_to_insulator_anions": 2.0, "bonds_to_insulator_cations": 0.0, "bonds_along_the_face": 0.0, "share_with_under_four_bonds": 0.0}, "largest_force_left_ev_angstrom": 0.069, "quench_ps": 13.8, "structure_from_learned_potential": {"lattice_angstrom": [[11.814, 0.0, 0.0], [0.0, 11.814, 0.0], [0.0, 0.0, 33.887]], "sites_fractional": [["Ga", 0.9786, 0.9938, 0.4327], ["Ga", 0.2653, 0.3001, 0.4302], ["Ga", 0.9569, 0.4364, 0.4386], ["Ga", 0.2682, 0.758, 0.4398], ["Ga", 0.4847, 0.9648, 0.4329], ["Ga", 0.7346, 0.2759, 0.4262], ["Ga", 0.4868, 0.4808, 0.4415], ["Ga", 0.7556, 0.7959, 0.4377], ["As", 0.1125, 0.3784, 0.3884], ["Sb", 0.3758, 0.1308, 0.396], ["As", 0.1235, 0.8723, 0.3977], ["Sb", 0.384, 0.6268, 0.3932], ["As", 0.6098, 0.3894, 0.3881], ["Sb", 0.8623, 0.1277, 0.3873], ["As", 0.625, 0.8784, 0.3886], ["Sb", 0.8658, 0.6209, 0.4017], ["Ga", 0.0081, 0.2451, 0.3469], ["Ga", 0.2378, 0.0007, 0.3519], ["Ga", 0.0056, 0.7449, 0.3535], ["Ga", 0.2403, 0.5043, 0.3489], ["Ga", 0.5073, 0.2478, 0.3483], ["Ga", 0.7376, 0.0009, 0.3453], ["Ga", 0.5107, 0.748, 0.3473], ["Ga", 0.7408, 0.5088, 0.3496], ["As", 0.125, 0.125, 0.305], ["Sb", 0.375, 0.375, 0.305], ["As", 0.125, 0.625, 0.305], ["Sb", 0.375, 0.875, 0.305], ["As", 0.625, 0.125, 0.305], ["Sb", 0.875, 0.375, 0.305], ["As", 0.625, 0.625, 0.305], ["Sb", 0.875, 0.875, 0.305], ["Ga", 0.0087, 0.0, 0.2615], ["Ga", 0.2413, 0.25, 0.2615], ["Ga", 0.0087, 0.5, 0.2615], ["Ga", 0.2413, 0.75, 0.2615], ["Ga", 0.5087, 0.0, 0.2615], ["Ga", 0.7413, 0.25, 0.2615], ["Ga", 0.5087, 0.5, 0.2615], ["Ga", 0.7413, 0.75, 0.2615], ["As", 0.125, 0.375, 0.2179], ["Sb", 0.375, 0.125, 0.2179], ["As", 0.125, 0.875, 0.2179], ["Sb", 0.375, 0.625, 0.2179], ["As", 0.625, 0.375, 0.2179], ["Sb", 0.875, 0.125, 0.2179], ["As", 0.625, 0.875, 0.2179], ["Sb", 0.875, 0.625, 0.2179], ["Ga", 0.0087, 0.25, 0.1743], ["Ga", 0.2413, 0.0, 0.1743], ["Ga", 0.0087, 0.75, 0.1743], ["Ga", 0.2413, 0.5, 0.1743], ["Ga", 0.5087, 0.25, 0.1743], ["Ga", 0.7413, 0.0, 0.1743], ["Ga", 0.5087, 0.75, 0.1743], ["Ga", 0.7413, 0.5, 0.1743], ["As", 0.125, 0.125, 0.1307], ["Sb", 0.375, 0.375, 0.1307], ["As", 0.125, 0.625, 0.1307], ["Sb", 0.375, 0.875, 0.1307], ["As", 0.625, 0.125, 0.1307], ["Sb", 0.875, 0.375, 0.1307], ["As", 0.625, 0.625, 0.1307], ["Sb", 0.875, 0.875, 0.1307], ["Ga", 0.0133, 0.0019, 0.0866], ["Ga", 0.2372, 0.2494, 0.0876], ["Ga", 0.0007, 0.5134, 0.0876], ["Ga", 0.2498, 0.7412, 0.0855], ["Ga", 0.5066, 0.9992, 0.086], ["Ga", 0.7479, 0.2423, 0.0885], ["Ga", 0.5119, 0.4973, 0.0892], ["Ga", 0.7449, 0.7467, 0.087], ["As", 0.1054, 0.3731, 0.0492], ["Sb", 0.3793, 0.133, 0.0425], ["As", 0.1394, 0.8789, 0.0456], ["Sb", 0.3793, 0.6018, 0.0404], ["As", 0.6356, 0.3769, 0.0496], ["Sb", 0.8711, 0.1162, 0.0427], ["As", 0.6224, 0.8604, 0.0429], ["Sb", 0.8849, 0.6454, 0.0393], ["Ga", 0.96, 0.2929, 0.0028], ["Ga", 0.2543, 0.9958, 0.0001], ["Ga", 0.0057, 0.8066, 0.997], ["Ga", 0.2423, 0.4523, 0.0049], ["Ga", 0.5415, 0.2411, 0.0057], ["Ga", 0.7254, 0.9902, 0.9988], ["Ga", 0.5509, 0.6926, 0.0024], ["Ga", 0.7572, 0.4908, 0.0057], ["O", 0.3563, 0.6115, 0.8501], ["Ta", 0.6766, 0.1975, 0.934], ["O", 0.2786, 0.7817, 0.8966], ["Ta", 0.4861, 0.2385, 0.7107], ["O", 0.6487, 0.1261, 0.9886], ["O", 0.5735, 0.8282, 0.7764], ["N", 0.888, 0.0632, 0.5531], ["O", 0.6123, 0.09, 0.902], ["O", 0.2438, 0.6389, 0.4768], ["O", 0.9735, 0.79, 0.5892], ["O", 0.3327, 0.2168, 0.7263], ["O", 0.0174, 0.0026, 0.9014], ["O", 0.8763, 0.8857, 0.4561], ["Ta", 0.8748, 0.2051, 0.4994], ["N", 0.858, 0.3224, 0.459], ["Ta", 0.2814, 0.2535, 0.8552], ["N", 0.0009, 0.0922, 0.478], ["Ta", 0.4289, 0.7313, 0.5807], ["O", 0.1002, 0.1718, 0.7348], ["Ta", 0.3606, 0.932, 0.6815], ["O", 0.1864, 0.3044, 0.4791], ["Ta", 0.6214, 0.8675, 0.5287], ["Ta", 0.6543, 0.9271, 0.8968], ["Ta", 0.2067, 0.4911, 0.4906], ["Ta", 0.9592, 0.2649, 0.7448], ["O", 0.1739, 0.6046, 0.6265], ["O", 0.1821, 0.5278, 0.9641], ["Ta", 0.2306, 0.7169, 0.8406], ["Ta", 0.5834, 0.5192, 0.541], ["Ta", 0.6363, 0.6283, 0.9162], ["Ta", 0.31, 0.6439, 0.6612], ["O", 0.4985, 0.8918, 0.8956], ["N", 0.3646, 0.6448, 0.7218], ["N", 0.7886, 0.8267, 0.5406], ["O", 0.8357, 0.1316, 0.9404], ["O", 0.9644, 0.301, 0.6885], ["O", 0.998, 0.2713, 0.5242], ["Ta", 0.838, 0.7069, 0.5804], ["O", 0.1338, 0.849, 0.846], ["O", 0.1514, 0.152, 0.557], ["O", 0.3093, 0.4829, 0.6735], ["Ta", 0.3435, 0.9566, 0.5097], ["Ta", 0.2425, 0.0892, 0.5993], ["O", 0.1628, 0.6363, 0.7995], ["O", 0.4582, 0.8396, 0.5309], ["O", 0.7673, 0.542, 0.9108], ["O", 0.1506, 0.9513, 0.5946], ["O", 0.4049, 0.3611, 0.8548], ["O", 0.3385, 0.4267, 0.4568], ["O", 0.9865, 0.5175, 0.9193], ["Ta", 0.5978, 0.9353, 0.7344], ["O", 0.8635, 0.2156, 0.6169], ["O", 0.3433, 0.221, 0.5962], ["O", 0.3299, 0.189, 0.9074], ["O", 0.5212, 0.7259, 0.9479], ["O", 0.0464, 0.3466, 0.7787], ["O", 0.935, 0.573, 0.5851], ["O", 0.62, 0.24, 0.7454], ["Ta", 0.4961, 0.2661, 0.6016], ["O", 0.6851, 0.7596, 0.8925], ["O", 0.6485, 0.8073, 0.4783], ["Ta", 0.0954, 0.5419, 0.5848], ["N", 0.4395, 0.6625, 0.6325], ["O", 0.0563, 0.3914, 0.6097], ["O", 0.3633, 0.946, 0.9647], ["O", 0.7767, 0.0684, 0.4853], ["O", 0.7139, 0.6031, 0.5554], ["O", 0.5881, 0.8093, 0.5848], ["O", 0.164, 0.0754, 0.9633], ["O", 0.345, 0.0189, 0.561], ["O", 0.1102, 0.6634, 0.549], ["Ta", 0.9822, 0.0705, 0.9475], ["Ta", 0.7943, 0.0669, 0.8085], ["Ta", 0.1265, 0.1715, 0.504], ["O", 0.2567, 0.0808, 0.4879], ["Ta", 0.6515, 0.8674, 0.6363], ["O", 0.6204, 0.2229, 0.4596], ["O", 0.5156, 0.0112, 0.4864], ["O", 0.7156, 0.9285, 0.9476], ["O", 0.6802, 0.8683, 0.6931], ["Ta", 0.7704, 0.1177, 0.5853], ["O", 0.28, 0.3093, 0.9819], ["O", 0.4993, 0.9096, 0.6475], ["O", 0.9527, 0.3382, 0.8825], ["O", 0.3077, 0.7235, 0.9673], ["O", 0.1587, 0.0261, 0.7961], ["O", 0.1798, 0.3444, 0.9054], ["O", 0.7051, 0.0081, 0.7659], ["Ta", 0.1501, 0.4736, 0.7912], ["O", 0.1947, 0.466, 0.5453], ["O", 0.2727, 0.8088, 0.6694], ["O", 0.5026, 0.6091, 0.7899], ["O", 0.5734, 0.4839, 0.4867], ["O", 0.6539, 0.5887, 0.9763], ["O", 0.5118, 0.0607, 0.7148], ["O", 0.4539, 0.8488, 0.7207], ["O", 0.8883, 0.1381, 0.7647], ["Ta", 0.44, 0.735, 0.7657], ["O", 0.3132, 0.0494, 0.6485], ["Ta", 0.8579, 0.4126, 0.9211], ["O", 0.0208, 0.5048, 0.8285], ["O", 0.0375, 0.2344, 0.9563], ["O", 0.281, 0.9936, 0.727], ["Ta", 0.6928, 0.3152, 0.7859], ["O", 0.3666, 0.8766, 0.4549], ["O", 0.0588, 0.494, 0.4752], ["O", 0.1556, 0.6072, 0.8807], ["O", 0.9493, 0.9517, 0.9817], ["O", 0.3234, 0.4697, 0.7894], ["N", 0.4991, 0.2733, 0.6579], ["O", 0.826, 0.3597, 0.7589], ["O", 0.2782, 0.7721, 0.5824], ["O", 0.3054, 0.1884, 0.8056], ["Ta", 0.0689, 0.4511, 0.8772], ["O", 0.5529, 0.405, 0.5789], ["Ta", 0.3397, 0.4854, 0.7286], ["Ta", 0.232, 0.1189, 0.7564], ["O", 0.2262, 0.8597, 0.5163], ["Ta", 0.1801, 0.6649, 0.9364], ["O", 0.3348, 0.7881, 0.802], ["O", 0.5588, 0.2893, 0.9544], ["O", 0.0236, 0.8829, 0.5214], ["O", 0.1746, 0.4717, 0.7361], ["O", 0.7394, 0.2256, 0.537], ["Ta", 0.608, 0.1452, 0.5068], ["N", 0.4563, 0.6073, 0.5473], ["O", 0.7342, 0.3158, 0.9033], ["O", 0.1597, 0.1376, 0.8648], ["Ta", 0.3913, 0.8237, 0.933], ["O", 0.1154, 0.1628, 0.6343], ["Ta", 0.4593, 0.4996, 0.8323], ["O", 0.7599, 0.7429, 0.6268], ["O", 0.4706, 0.3952, 0.7291], ["O", 0.5479, 0.5528, 0.88], ["O", 0.7387, 0.9875, 0.621], ["O", 0.7305, 0.9664, 0.8498], ["O", 0.5963, 0.4196, 0.8106], ["N", 0.7333, 0.2046, 0.8231], ["O", 0.9419, 0.0245, 0.8281], ["N", 0.0616, 0.7483, 0.9519], ["O", 0.6497, 0.0168, 0.5463], ["O", 0.6186, 0.1684, 0.6014], ["Ta", 0.0036, 0.2672, 0.6363], ["Ta", 0.2126, 0.2287, 0.9425], ["N", 0.8491, 0.3841, 0.9773], ["Ta", 0.0882, 0.0039, 0.8454], ["O", 0.1844, 0.3753, 0.8367], ["Ta", 0.8805, 0.9447, 0.5142], ["Ta", 0.1214, 0.8234, 0.5624], ["O", 0.5034, 0.217, 0.536]]}, "structure_after_r2scan": {"lattice_angstrom": [[11.814, 0.0, 0.0], [0.0, 11.814, 0.0], [0.0, 0.0, 33.887]], "sites_fractional": [["Ga", 0.983, 0.9928, 0.4321], ["Ga", 0.2673, 0.3004, 0.4294], ["Ga", 0.963, 0.4367, 0.4382], ["Ga", 0.2715, 0.7588, 0.4407], ["Ga", 0.4835, 0.9672, 0.4312], ["Ga", 0.7418, 0.2745, 0.4254], ["Ga", 0.4923, 0.4797, 0.4413], ["Ga", 0.7594, 0.7971, 0.4366], ["As", 0.1145, 0.378, 0.3876], ["Sb", 0.3753, 0.1322, 0.3949], ["As", 0.1265, 0.8715, 0.3978], ["Sb", 0.3861, 0.6271, 0.3939], ["As", 0.6141, 0.3886, 0.388], ["Sb", 0.8653, 0.1255, 0.3872], ["As", 0.6259, 0.8787, 0.3883], ["Sb", 0.8681, 0.6206, 0.4021], ["Ga", 0.0081, 0.2448, 0.3463], ["Ga", 0.2381, 0.001, 0.3514], ["Ga", 0.0067, 0.7445, 0.3533], ["Ga", 0.2424, 0.5061, 0.349], ["Ga", 0.5089, 0.2484, 0.348], ["Ga", 0.738, 0.0011, 0.3451], ["Ga", 0.511, 0.7476, 0.3472], ["Ga", 0.7429, 0.5106, 0.3494], ["As", 0.125, 0.125, 0.305], ["Sb", 0.375, 0.375, 0.305], ["As", 0.125, 0.625, 0.305], ["Sb", 0.375, 0.875, 0.305], ["As", 0.625, 0.125, 0.305], ["Sb", 0.875, 0.375, 0.305], ["As", 0.625, 0.625, 0.305], ["Sb", 0.875, 0.875, 0.305], ["Ga", 0.0087, 0.0, 0.2615], ["Ga", 0.2413, 0.25, 0.2615], ["Ga", 0.0087, 0.5, 0.2615], ["Ga", 0.2413, 0.75, 0.2615], ["Ga", 0.5087, 0.0, 0.2615], ["Ga", 0.7413, 0.25, 0.2615], ["Ga", 0.5087, 0.5, 0.2615], ["Ga", 0.7413, 0.75, 0.2615], ["As", 0.125, 0.375, 0.2179], ["Sb", 0.375, 0.125, 0.2179], ["As", 0.125, 0.875, 0.2179], ["Sb", 0.375, 0.625, 0.2179], ["As", 0.625, 0.375, 0.2179], ["Sb", 0.875, 0.125, 0.2179], ["As", 0.625, 0.875, 0.2179], ["Sb", 0.875, 0.625, 0.2179], ["Ga", 0.0087, 0.25, 0.1743], ["Ga", 0.2413, 0.0, 0.1743], ["Ga", 0.0087, 0.75, 0.1743], ["Ga", 0.2413, 0.5, 0.1743], ["Ga", 0.5087, 0.25, 0.1743], ["Ga", 0.7413, 0.0, 0.1743], ["Ga", 0.5087, 0.75, 0.1743], ["Ga", 0.7413, 0.5, 0.1743], ["As", 0.125, 0.125, 0.1307], ["Sb", 0.375, 0.375, 0.1307], ["As", 0.125, 0.625, 0.1307], ["Sb", 0.375, 0.875, 0.1307], ["As", 0.625, 0.125, 0.1307], ["Sb", 0.875, 0.375, 0.1307], ["As", 0.625, 0.625, 0.1307], ["Sb", 0.875, 0.875, 0.1307], ["Ga", 0.0142, 0.0008, 0.0867], ["Ga", 0.2394, 0.2471, 0.0875], ["Ga", 0.0021, 0.512, 0.0875], ["Ga", 0.2506, 0.7404, 0.0855], ["Ga", 0.5081, 0.9968, 0.0857], ["Ga", 0.7478, 0.2421, 0.0884], ["Ga", 0.5113, 0.4975, 0.0889], ["Ga", 0.7458, 0.7457, 0.0866], ["As", 0.1046, 0.3686, 0.0489], ["Sb", 0.3807, 0.1302, 0.0415], ["As", 0.1377, 0.8758, 0.0452], ["Sb", 0.3784, 0.6005, 0.0394], ["As", 0.6351, 0.3753, 0.0488], ["Sb", 0.8723, 0.115, 0.042], ["As", 0.6223, 0.8576, 0.0418], ["Sb", 0.886, 0.6428, 0.0385], ["Ga", 0.9613, 0.2893, 0.0016], ["Ga", 0.2542, 0.9918, 0.0003], ["Ga", 0.006, 0.8009, 0.9956], ["Ga", 0.2413, 0.4506, 0.0048], ["Ga", 0.5424, 0.2392, 0.0046], ["Ga", 0.7275, 0.9888, 0.998], ["Ga", 0.5503, 0.6897, 0.0016], ["Ga", 0.7574, 0.4885, 0.005], ["O", 0.357, 0.5989, 0.848], ["Ta", 0.6784, 0.1945, 0.9331], ["O", 0.2808, 0.7725, 0.8944], ["Ta", 0.495, 0.2322, 0.71], ["O", 0.6515, 0.1259, 0.9881], ["O", 0.5758, 0.8254, 0.7771], ["N", 0.893, 0.0578, 0.5531], ["O", 0.6125, 0.0875, 0.9009], ["O", 0.2508, 0.6368, 0.4768], ["O", 0.9837, 0.7857, 0.5889], ["O", 0.3419, 0.2112, 0.7259], ["O", 0.0219, 0.9995, 0.9005], ["O", 0.8803, 0.8851, 0.4555], ["Ta", 0.8785, 0.2059, 0.4992], ["N", 0.8641, 0.3227, 0.4589], ["Ta", 0.2853, 0.2465, 0.8554], ["N", 0.0051, 0.0874, 0.4786], ["Ta", 0.4381, 0.7302, 0.5808], ["O", 0.109, 0.1581, 0.7315], ["Ta", 0.3748, 0.9287, 0.6815], ["O", 0.1889, 0.3021, 0.4779], ["Ta", 0.6347, 0.8564, 0.5302], ["Ta", 0.6518, 0.9246, 0.8962], ["Ta", 0.2131, 0.4892, 0.4901], ["Ta", 0.9698, 0.2529, 0.7448], ["O", 0.181, 0.6023, 0.6263], ["O", 0.1788, 0.5195, 0.9628], ["Ta", 0.2329, 0.7067, 0.8392], ["Ta", 0.5911, 0.5157, 0.5412], ["Ta", 0.6371, 0.6255, 0.9155], ["Ta", 0.3174, 0.6412, 0.6606], ["O", 0.4967, 0.8873, 0.8948], ["N", 0.3693, 0.6363, 0.7216], ["N", 0.8007, 0.821, 0.5406], ["O", 0.8365, 0.1267, 0.9398], ["O", 0.9713, 0.2939, 0.6891], ["O", 0.0038, 0.2683, 0.5238], ["Ta", 0.8485, 0.7021, 0.5804], ["O", 0.1367, 0.8406, 0.8439], ["O", 0.1607, 0.1505, 0.5566], ["O", 0.3188, 0.4783, 0.6715], ["Ta", 0.3516, 0.9571, 0.5097], ["Ta", 0.2486, 0.0877, 0.5995], ["O", 0.1686, 0.6256, 0.7974], ["O", 0.4684, 0.8424, 0.5319], ["O", 0.7689, 0.5394, 0.9111], ["O", 0.1585, 0.9486, 0.5947], ["O", 0.4123, 0.352, 0.8539], ["O", 0.3436, 0.4241, 0.4562], ["O", 0.9893, 0.512, 0.9167], ["Ta", 0.6053, 0.9266, 0.7337], ["O", 0.871, 0.2131, 0.6163], ["O", 0.3513, 0.2181, 0.5967], ["O", 0.3319, 0.1838, 0.9076], ["O", 0.5212, 0.7218, 0.947], ["O", 0.0646, 0.3253, 0.7792], ["O", 0.944, 0.5685, 0.5832], ["O", 0.6307, 0.2316, 0.7436], ["Ta", 0.5049, 0.2605, 0.6004], ["O", 0.6859, 0.7561, 0.8921], ["O", 0.6551, 0.8096, 0.4781], ["Ta", 0.1048, 0.5379, 0.5843], ["N", 0.4469, 0.6586, 0.6321], ["O", 0.0626, 0.3908, 0.6111], ["O", 0.3589, 0.9357, 0.9644], ["O", 0.7818, 0.0727, 0.4839], ["O", 0.7212, 0.6011, 0.5547], ["O", 0.5989, 0.801, 0.5859], ["O", 0.1639, 0.0721, 0.9635], ["O", 0.3519, 0.0186, 0.5609], ["O", 0.1199, 0.6607, 0.549], ["Ta", 0.9841, 0.0657, 0.9467], ["Ta", 0.7983, 0.0584, 0.8081], ["Ta", 0.1314, 0.1699, 0.5039], ["O", 0.2601, 0.0779, 0.4876], ["Ta", 0.6653, 0.8619, 0.6367], ["O", 0.6273, 0.2262, 0.4596], ["O", 0.5087, 0.0227, 0.4834], ["O", 0.7106, 0.9252, 0.9472], ["O", 0.6943, 0.864, 0.6931], ["Ta", 0.7776, 0.1176, 0.5851], ["O", 0.2818, 0.3076, 0.9815], ["O", 0.5116, 0.9044, 0.6467], ["O", 0.9517, 0.333, 0.8806], ["O", 0.3074, 0.7106, 0.9647], ["O", 0.1612, 0.0203, 0.7948], ["O", 0.179, 0.3346, 0.904], ["O", 0.7111, 0.0013, 0.7654], ["Ta", 0.1596, 0.4624, 0.7892], ["O", 0.2022, 0.4618, 0.545], ["O", 0.2847, 0.8057, 0.6699], ["O", 0.5081, 0.6034, 0.7895], ["O", 0.5776, 0.4811, 0.487], ["O", 0.6541, 0.5866, 0.9757], ["O", 0.517, 0.05, 0.7136], ["O", 0.468, 0.8337, 0.7182], ["O", 0.897, 0.1267, 0.7638], ["Ta", 0.4458, 0.7288, 0.7655], ["O", 0.3222, 0.0421, 0.6479], ["Ta", 0.8589, 0.4098, 0.9202], ["O", 0.0254, 0.4911, 0.825], ["O", 0.0384, 0.2312, 0.9555], ["O", 0.2958, 0.9858, 0.7281], ["Ta", 0.7021, 0.3096, 0.7842], ["O", 0.3724, 0.8748, 0.4548], ["O", 0.0657, 0.4944, 0.4745], ["O", 0.1543, 0.6006, 0.8782], ["O", 0.9508, 0.9464, 0.9803], ["O", 0.3317, 0.4576, 0.7871], ["N", 0.5098, 0.264, 0.657], ["O", 0.8399, 0.3519, 0.7598], ["O", 0.2867, 0.7697, 0.5823], ["O", 0.308, 0.1835, 0.8051], ["Ta", 0.0693, 0.4408, 0.8746], ["O", 0.5612, 0.4023, 0.5799], ["Ta", 0.3473, 0.4762, 0.7263], ["Ta", 0.2393, 0.1112, 0.7558], ["O", 0.2348, 0.8571, 0.5159], ["Ta", 0.178, 0.6556, 0.9345], ["O", 0.3387, 0.7801, 0.8013], ["O", 0.5612, 0.2877, 0.9534], ["O", 0.0309, 0.8802, 0.521], ["O", 0.1816, 0.4601, 0.7342], ["O", 0.7462, 0.2224, 0.5376], ["Ta", 0.6122, 0.1416, 0.5049], ["N", 0.4653, 0.6068, 0.5473], ["O", 0.7364, 0.3124, 0.9023], ["O", 0.1659, 0.1288, 0.8626], ["Ta", 0.3897, 0.816, 0.932], ["O", 0.1233, 0.1605, 0.6339], ["Ta", 0.4662, 0.4902, 0.8316], ["O", 0.7724, 0.7366, 0.6274], ["O", 0.4818, 0.3896, 0.7264], ["O", 0.5512, 0.5478, 0.8786], ["O", 0.7485, 0.9825, 0.6196], ["O", 0.7307, 0.9622, 0.8493], ["O", 0.6028, 0.4119, 0.8089], ["N", 0.7398, 0.1986, 0.8216], ["O", 0.9451, 0.0132, 0.8273], ["N", 0.0633, 0.7431, 0.9506], ["O", 0.6581, 0.0083, 0.5421], ["O", 0.6215, 0.1551, 0.5999], ["Ta", 0.011, 0.2647, 0.6367], ["Ta", 0.2146, 0.2244, 0.9429], ["N", 0.8496, 0.3811, 0.9762], ["Ta", 0.0918, 0.9952, 0.8442], ["O", 0.1942, 0.3725, 0.8368], ["Ta", 0.8898, 0.9434, 0.5134], ["Ta", 0.131, 0.821, 0.5619], ["O", 0.5123, 0.2159, 0.5356]]}, "definitions": "The barrier for holes is the channel's valence edge less the insulator's, and that for electrons is the insulator's conduction edge less the channel's. By our own rule, the glass's valence edge passes over one filled level for every 20 anions, which in oxides usually puts it 0.2 to 0.7 eV under the highest, and with nitrogen can put it further. Its conduction edge passes over up to as many empty levels that are spread over fewer than ten atoms.", "run_times": ["r²SCAN and HSE06 on the channel's crystal in our DFT code (8 atoms): 91 s on 16 vCPUs (AMD EPYC).", "melt, quench and vibrations of the glass with PET-MAD, 6 runs (98 atoms): 808 to 2,066 s each on 4 vCPUs (AMD EPYC, Intel Xeon).", "r²SCAN relaxation of the glass in our DFT code, 6 runs (98 atoms): 106 to 384 s each on 16 vCPUs (AMD EPYC).", "levels of the glass in our DFT code, once with HSE06 and twice with dielectric-dependent PBE0, 6 runs (98 atoms): 179 to 394 s each on 16 vCPUs (AMD EPYC).", "melt and quench of the insulator on the channel with PET-MAD, 10 runs (238 atoms): 737 to 4,923 s each on 16 vCPUs (AMD EPYC, Intel Xeon).", "r²SCAN relaxation of the stack in our DFT code, 10 runs (238 atoms): 312 to 1,064 s each on 16 vCPUs (AMD EPYC, Intel Xeon)."]}